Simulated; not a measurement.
{"formula": "SrMgAu2Al2", "space_group": "P-3m1", "property": "relaxed structure and formation energy", "method": {"name": "r²SCAN", "program": "our DFT code", "known_error": "On alloys and other crystals with few anions or none in our tests, it missed measured formation enthalpies by 0.05 eV per atom and volumes by 1.5% on average. Its competing phases and elements may have used any of our builds. Put on one zero, their energies agreed within 0.13 meV per atom in nine of ten, but about one magnetic run in fifty ended in another state."}, "notes": ["A learned potential took the relaxation's first steps, and DFT finished it. No distortion of lower symmetry was looked for, except any that an order of spins or orbitals brings, so the crystal may be unstable against one.", "The values with spin–orbit coupling rest on a further run, with no atom moved. All the others leave it out. In our tests on six compounds, our DFT code and VASP differed by 0.01 eV per atom on average in the coupling's effect on the formation energy.", "The hull is built from a list of measured and predicted phases of these elements, in the same method. Most of those were relaxed by a learned potential and then loosely by DFT, which in a few left the potential's cell as it was.", "In our tests the cohesive energies of 22 transition metals missed by 0.4 eV per atom on average, and a compound carries its elements' errors in proportion.", "The states at the Fermi level are averaged over about 0.1 eV.", "The formation energy is relative to fcc Sr (ferromagnetic in r²SCAN, unlike the real metal; the moments lower that metal by about 8 meV per Sr atom), hcp Mg, fcc Au and fcc Al.", "Our list of phases has no other structure of this formula, so none was compared."], "structure": {"cell": {"a": 4.46, "c": 7.552}, "sites": [["Sr", "1a", 0, 0, 0], ["Mg", "1b", 0, 0, 0.5], ["Au", "2d", "1/3", "2/3", 0.3107], ["Al", "2d", "1/3", "2/3", 0.6834]], "relaxed_in": "r²SCAN", "before_relaxation": {"source": "a calculated one from the Alexandria database", "space_group": "P-3m1", "cell": {"a": 4.505, "c": 7.525}, "sites": [["Sr", "1a", 0, 0, 0], ["Mg", "1b", 0, 0, 0.5], ["Au", "2d", "1/3", "2/3", 0.3093], ["Al", "2d", "1/3", "2/3", 0.688]]}}, "values": {"formation_energy_eV_per_atom": -0.635, "energy_above_hull_meV_per_atom": 0, "cohesive_energy_eV_per_atom": 3.56, "band_gap_eV": 0.0, "states_at_fermi_level_per_eV_per_atom": 0.29, "unenhanced_sommerfeld_coefficient_mJ_per_K2_per_mol_of_atoms": 0.69, "density_g_per_cm3": 7.14, "volume_Å3_per_atom": 21.69, "magnetic_order": "none", "formation_energy_with_spin_orbit_eV_per_atom": -0.658, "band_gap_with_spin_orbit_eV": 0.0, "states_at_fermi_level_with_spin_orbit_per_eV_per_atom": 0.31, "dimensions_of_bonding": 3, "is_polar": false, "nearest_neighbours_Å": {"Au–Al": 2.58, "Mg–Al": 2.92, "Sr–Au": 3.48}, "neighbours": {"Sr": "6 Au at 3.48 Å, 6 Al at 3.51 Å and 2 Mg at 3.78 Å", "Mg": "6 Al at 2.92 Å, 6 Au at 2.95 Å and 2 Sr at 3.78 Å", "Au": "4 Al (3 at 2.58 and 1 at 2.81 Å), 3 Mg at 2.95 Å and 3 Sr at 3.48 Å", "Al": "4 Au (3 at 2.58 and 1 at 2.81 Å), 3 Mg at 2.92 Å and 3 Sr at 3.51 Å"}, "shortest_distances_of_other_pairs_Å": {"Al–Al": 3.78, "Au–Au": 3.85}, "lowest_mixture_of_other_formulas": [{"formula": "SrAu2Al2", "space_group": "I4/mmm", "share_of_atoms": 0.428, "formation_energy_eV_per_atom": -0.701, "structure_is_from": "OQMD"}, {"formula": "Sr2Mg12Au7", "space_group": "P-6", "share_of_atoms": 0.292, "formation_energy_eV_per_atom": -0.567, "structure_is_from": "Alexandria"}, {"formula": "SrAuAl3", "space_group": "I4mm", "share_of_atoms": 0.22, "formation_energy_eV_per_atom": -0.539, "structure_is_by_analogy": true}, {"formula": "Sr4Au9Al13", "space_group": "P-6m2", "share_of_atoms": 0.06, "formation_energy_eV_per_atom": -0.638, "structure_is_by_analogy": true}], "energy_above_that_mixture_meV_per_atom": -13}, "notes_on_the_results": {"notes": ["The relaxed crystal is itself among the listed phases, one from Alexandria.", "No lower state came from starting with parallel spins."]}, "run_times": {"relaxation_and_ground_state": ["The learned potential PET-MAD, first guess at the structure, which DFT may not use (6 atoms): 12 s on 4 vCPUs (AMD EPYC).", "Our DFT code, r²SCAN single point, 5 runs (6 atoms): from 5 s (288 k-points, light settings) to 10 s (288 k-points, spin-polarised, light settings) on 4 vCPUs (AMD EPYC), summing to 40 s.", "Our DFT code, r²SCAN relaxation (6 atoms, 375 k-points, 5 steps): 11 s on 4 vCPUs (AMD EPYC).", "Our DFT code, r²SCAN relaxation (6 atoms, 847 k-points, 4 steps): 7 s on 16 vCPUs (AMD EPYC).", "Our DFT code, r²SCAN single point with band energies (6 atoms, 450 k-points, bands at 202 k-points): 22 s on 4 vCPUs (AMD EPYC).", "Our DFT code, r²SCAN single point with density of states (6 atoms, 196 k-points, 1,568-point k-mesh for the density of states): 13 s on 4 vCPUs (AMD EPYC).", "Our DFT code, r²SCAN+SOC single point with density of states (6 atoms, 196 k-points, 1,568-point k-mesh for the density of states): 13 s on 16 vCPUs (AMD EPYC).", "Together these used 12 vCPU-minutes."]}}